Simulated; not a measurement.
{"formula": "K2Pa(PO4)2", "space_group": "P-3", "property": "refractive index and optical absorption", "method": {"name": "r²SCAN by independent particles, moved to HSE06's gap, without excitons, local fields, phonons or spin–orbit coupling", "program": "dft", "known_error": "We have no test on magnets, and in our tests on 54 other crystals with direct gaps over 1.2 eV, it missed the refractive index measured below the gap by 3% on average."}, "notes": ["Spin–orbit coupling, which is left out, splits a partly filled f shell, and may change the gap and this spectrum markedly.", "The onsets share the error of HSE06's gap. We have no test on such magnets, and in our tests on four magnetic dioxides of actinides HSE06 missed the measured gap by 0.3 eV on average.", "The remaining notes are on the crystal's structure and ground state.", "Few compounds of Pa have been made, so a missing competing phase is likelier than usual.", "A partly filled 5f shell has several states in r²SCAN, and a calculation can end in one that is up to 0.1 eV per atom above the lowest, with another gap and another ranking of the magnetic orders.", "r²SCAN puts the filled 5f levels of protactinium too high and the empty ones too low, so the real gap may be much wider than r²SCAN's, as it was by 1.5 to 2 eV in our tests of three dioxides.", "With spin–orbit coupling a gap in r²SCAN is usually too narrow, so it needn't be nearer the real one than the gap without.", "r²SCAN can choose the wrong magnetic order, or give one to a crystal that really has none."], "caution": "Some of these results are doubtful; see the notes after them.", "values": {"refractive_index_at_long_wavelengths": 1.57, "electronic_permittivity": 2.45, "refractive_index_at_589_nm": 1.58, "refractive_index_at_589_nm_by_polarisation": {"across c": 1.58, "along c": 1.59}, "birefringence_at_long_wavelengths": 0.009, "birefringence_at_589_nm": 0.008, "abbe_number": 60, "onset_of_direct_absorption_at_1_per_μm_eV": 5.08, "onset_above_band_gap_eV": 1.73, "onset_of_direct_absorption_at_10_per_μm_eV": 5.32, "direct_absorption_at_589_nm_per_μm": 0, "efficiency_of_an_ideal_solar_cell_0.5_μm_thick_by_direct_absorption_percent": 0.2}, "structure": {"cell": {"a": 5.259, "c": 9.381}, "sites": [["K", "2d", "1/3", "2/3", 0.3551], ["Pa", "1a", 0, 0, 0], ["P", "2d", "1/3", "2/3", 0.7947], ["O", "2d", "1/3", "2/3", 0.6338], ["O", "6g", 0.0738, 0.3767, 0.8535]], "relaxed_in": "r²SCAN", "starting_structure": "a guess, made by putting other elements into another crystal's structure, and relaxing or resizing it with learned potentials"}, "ground_state": {"method": "r²SCAN", "program": "dft", "energy_above_hull_meV_per_atom": 0, "magnetic_order": "ferromagnetic", "kind_of_order_is_decided_in_this_method": false}, "notes_on_the_results": {"notes": ["Every transition is moved up by 1.76 eV, which makes the least direct gap 3.35 eV, as in HSE06. That is also its band gap.", "The transition across r²SCAN's least direct gap, at A, is forbidden or nearly so: its Kane energy 2|p|²/m is under 0.01 eV. No transition at that point up to 3.0 eV higher has a mean Kane energy of 1 eV.", "Direct absorption that is under 1 per μm, but can still matter in a thick piece, begins at the least direct gap of 3.35 eV.", "The polarisations' onsets lie close together: their spread, from where one reaches 1 per μm to where all do, is 0.01 eV.", "Up to 10 eV, the mean ε₂, smoothed by 0.1 eV, has peaks of 0.43 at 5.3 eV, 1.1 at 7.4 eV, 1.2 at 7.9 eV and 1.9 at 9.5 eV.", "The shift exceeds the gap that it corrects, so the strength of the absorption near the edge is uncertain. Where that absorption is strong, the index is uncertain too, even at long wavelengths. In a magnet one shift for all transitions is crude, and those within an ion's own shell, which colour many such crystals, are missing. With Pa, spin–orbit coupling could lower the edge by anything from almost nothing to about 1.2 eV, and no value from this spectrum is corrected for that. If p, d or f levels of Pa form a band edge, spin–orbit coupling mixes them, which can brighten a weak or forbidden transition, though not one that parity forbids. r²SCAN misplaces the f levels of Pa, so the transitions from or to them are unreliable.", "The remaining notes are on the crystal's structure and ground state.", "The ground state's moments on protactinium are the spins alone, without the orbital moments that spin–orbit coupling brings. The real moments on protactinium, and their order, may be quite different, or they may vanish.", "The magnetic order is undecided, since the lowest states are too close to rank with confidence."]}, "run_times": {"this_property": ["HSE06 single point with band energies, 2 runs (13 atoms, 36 k-points, bands at 2 k-points, spin-polarised): 87 s to 1.7 min each on 16 vCPUs (AMD EPYC).", "PBEsol+U single point, 2 runs (13 atoms, 12 k-points, spin-polarised): 6 to 9 s each on 4 vCPUs (AMD EPYC).", "PBEsol+U search for the lowest filling of the orbitals (13 atoms, 12 k-points, spin-polarised, light settings): 12 s on 4 vCPUs (AMD EPYC).", "r²SCAN single point with independent-particle optics, 2 runs (13 atoms, 196 k-points, spin-polarised): 19 s (1 k-point for the optics, 33 empty bands) and 2.7 min (58 empty bands, k·p interpolation between the k-points) on 16 vCPUs (AMD EPYC).", "Together these used 1.7 vCPU-hours."]}}